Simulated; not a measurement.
{"formula": "NiSc2NpO8", "space_group": "C2/m", "property": "Bader charges", "method": {"name": "r²SCAN+U (U = 2.4 eV on Ni and 1 eV on Np), with Bader's analysis of the density", "program": "our DFT code", "known_error": "In our tests on over 100 crystals, our DFT code's and VASP's mean charges of an element differed by 0.01 e in the median, and by about 0.3 e at most, in perchlorates, where our DFT code's match a calculation with all the electrons."}, "notes": ["Sites are numbered by element in the order of the structure's list, and are given only where an element's atoms differ by 0.05 e or more.", "A Bader charge is not an oxidation state: in a salt it's usually smaller, and in an alloy it also counts how the atoms share the space.", "Our own script averages the atoms' charges, and gives any maximum of the density on a bond between two like atoms of a non-metal or metalloid to those atoms.", "The values leave out spin–orbit coupling.", "The remaining notes are on the crystal's structure and ground state.", "In our tests on oxides, the gap in r²SCAN with a U missed measured ones by 0.5 eV on average, and was about as often too wide as too narrow.", "r²SCAN+U can choose the wrong magnetic order, or give one to a crystal that really has none."], "caution": "The crystal's structure or ground state is in some doubt; see the notes after the results.", "values": {"mean_charges_e": {"Ni": 1.52, "Sc": 2.12, "Np": 2.99, "O": -1.09}, "charges_of_unlike_sites_e": {"O1": -1.19, "O2": -1.11, "O3": -1.09, "O4": -0.98}, "mean_basin_volumes_Å3": {"Ni": 8.4, "Sc": 8.6, "Np": 13.1, "O": 13.3}}, "structure": {"cell": {"a": 6.943, "b": 6.531, "c": 6.406, "beta": 94.85}, "sites": [["Ni", "2a", 0, 0, 0], ["Sc", "4i", 0.4751, 0, 0.2286], ["Np", "2c", 0, 0, 0.5], ["O", "4g", 0, 0.2909, 0], ["O", "4h", 0, 0.3036, 0.5], ["O", "4i", 0.1776, 0, 0.2373], ["O", "4i", 0.1984, 0, 0.7219]], "relaxed_in": "r²SCAN+U (U = 2.4 eV on Ni and 1 eV on Np)", "starting_structure": "a calculated one from the Alexandria database"}, "ground_state": {"method": "r²SCAN+U", "program": "our DFT code", "energy_above_hull_meV_per_atom": 144, "magnetic_order": "ferromagnetic", "kind_of_order_is_decided_in_this_method": false}, "notes_on_the_results": {"notes": ["The remaining notes are on the crystal's structure and ground state.", "The magnetic order is undecided, since the lowest states are too close to rank with confidence.", "The gap depends on the order: in r²SCAN+U and on the same k-points, another state, with opposed spins and no net moment, has a gap that is 0.14 eV wider."]}, "run_times": {"this_property": ["Our DFT code, r²SCAN+U single point with Bader charges (12 atoms, 256 k-points, spin-polarised): 44 s on 16 vCPUs (Intel Xeon)."]}}